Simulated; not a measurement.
{"formula": "Ca3Cu2In3", "space_group": "C2/m", "property": "optical response and colour of a metal", "method": {"name": "r²SCAN", "program": "dft", "known_error": "In our tests on 21 metals, its reflectance near 633 nm missed the measured one by 4 percentage points in the median, but by 19 to 28 in copper, TiN and AuAl₂, and in an earlier test by 38 in VN."}, "notes": ["The spectrum is that of independent particles, without local fields or spin–orbit coupling. The free electrons' damping isn't calculated, but taken as 0.1 eV. The transitions between bands are smeared by 0.1 eV, and their lifetimes, which would smooth peaks and dips, are left out.", "A reflectance is a flat surface's at normal incidence, and the colour is that of its mirror reflection in daylight. They and ε are means over polarisations. The film is free-standing and has that mean ε, and the sunlight is AM1.5G. The sphere is far smaller than the wavelength, and a value for a range is a mean over photon energy. The dip is the lowest clear local minimum from 390 to 750 nm, and its place is only rough.", "r²SCAN puts the filled d bands of Cu too high, so any transitions from them begin too low, in a true metal by some tenths of an eV.", "The lowest plasmon is taken as the first energy at which ε₁ rises through zero with an ε₂ under 2, or under 5 if that zero is sharp. The strongest peak of energy loss can lie far higher. Over 8 eV ε₁ often grazes zero, so the plasmon can be many eV wide, and another zero could have counted. Its energy hasn't been tested against measurement."], "values": {"unscreened_plasma_energy_of_free_electrons_eV": 4.7, "least_unscreened_plasma_energy_over_polarisations_eV": 3.7, "polarisation_of_plasmon_and_onset": "in the direction in which the crystal conducts best", "lowest_plasmon_eV": 11.31, "interband_onset_eV": null, "reflectance_percent": {"450 nm": 52, "550 nm": 59, "633 nm": 61, "650 nm": 62}, "permittivity_at_633_nm": {"ε1": -7.4, "ε2": 12}, "dip_in_reflectance": {"wavelength_nm": 580, "reflectance_percent": 57}, "interband_ε2": {"0.5 eV": 64, "0.75 eV": 40, "1 eV": 29, "1.25 eV": 23, "1.5 eV": 18, "2 eV": 12, "3 eV": 7.2, "5 eV": 4.5}, "plasmonic_quality_−ε1/ε2_at_633_nm": 0.62, "colour_CIELAB": {"L*": 81, "a*": -3, "b*": 5, "C*": 6}, "sunlight_absorbed_by_an_opaque_piece_percent": 34, "daylight_through_a_10_nm_film_percent": 34, "width_of_hyperbolic_range_eV": 0.0, "absorption_of_a_small_sphere_in_water_um2_per_um3": {"400 to 700 nm": 27, "700 to 1350 nm": 5.3}, "mean_interband_ε2_from_800_to_2500_nm": 32}, "structure": {"cell": {"a": 17.363, "b": 4.342, "c": 5.29, "beta": 100.6}, "sites": [["Ca", "2a", 0, 0, 0], ["Ca", "4i", 0.1572, 0, 0.5778], ["Cu", "4i", 0.227, 0, 0.0995], ["In", "2d", 0, 0.5, 0.5], ["In", "4i", 0.3587, 0, 0.9165]], "relaxed_in": "r²SCAN", "starting_structure": "a calculated one from the Alexandria database"}, "ground_state": {"method": "r²SCAN", "program": "dft", "energy_above_hull_meV_per_atom": 56, "magnetic_order": "none"}, "notes_on_the_results": {"notes": ["The free electrons' plasma energy is 4.70 eV (5.4 along b, 4.9 along a and 3.7 perpendicular to the ab plane). The plasmon is given for light polarised in the direction in which the crystal conducts best. That polarisation's ε₁ first rises through zero at 3.54 eV, but with an ε₂ of 6.1 that is too damped to count as a plasmon. The lowest zero that is sharp, or has little loss, is the plasmon at 11.31 eV.", "For light polarised in the direction in which the crystal conducts best, the ε₂ of the transitions between bands is already over 1 at 0.3 eV, the lowest energy that is looked at, so no onset is given. A clear window, in which it stays under 1 just above the plasmon, is looked for only where the plasmon lies under 5 eV.", "At 633 nm, depending on the polarisation, the reflectance runs from 58 to 64%, a contrast of 6 points.", "The absorption of a small sphere of it in water has no strong, clear peak between 0.5 and 5 eV, but rises to 113 μm² per μm³ by 5 eV. The sphere's plasmon needs ε₁ near −3.5 and a small ε₂.", "From 3.55 eV to 3.77 eV, ε₁ is negative for one polarisation and positive for another. But to count as hyperbolic it has to be larger in size than ε₂ in both, and no such range is 0.05 eV wide. Within that stretch it comes nearest at 3.64 eV, where ε is −3.4 + 5.2i at 36° from c and 0.21 + 6.8i along b."]}, "run_times": {"this_property": ["r²SCAN single point with independent-particle optics (8 atoms, 320 k-points, 80-point k-mesh for the optics, 125 bands, k·p interpolation between the k-points): 1.7 min on 4 vCPUs (AMD EPYC)."]}}